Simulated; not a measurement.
{"formula": "LiCuAu2", "space_group": "P4/mmm", "property": "electric field gradients and quadrupole couplings", "method": {"name": "r²SCAN", "program": "dft", "known_error": "These runs use's own PAW data, which differ from the ground state's."}, "notes": ["The gradients are for atoms at rest. Vzz is the tensor's principal value of largest size. A coupling is the size of eQVzz/h, for the isotope's tabulated quadrupole moment Q (Stone, IAEA, INDC(NDS)-0833, 2021).", "Spin–orbit coupling is left out, which can move the gradients at and beside Au. In our tests it moved some heavy elements' by next to nothing, and Bi's in Bi₂Se₃ by over half."], "caution": "Some of these results are doubtful; see the notes after them.", "structure": {"cell": {"a": 4.108, "c": 3.439}, "sites": [["Li", "1a", 0, 0, 0], ["Cu", "1c", 0.5, 0.5, 0], ["Au", "2e", 0, 0.5, 0.5]], "relaxed_in": "r²SCAN", "starting_structure": "a calculated one from the Alexandria database"}, "values": {"sites": {"Li": {"Vzz_1e21_V_per_m2": -0.01}, "Cu": {"Vzz_1e21_V_per_m2": -1.19, "asymmetry": 0.0, "isotope": "63Cu", "quadrupole_coupling_size_MHz": 6.31, "highest_NQR_line_MHz": 3.15}, "Au": {"Vzz_1e21_V_per_m2": -14.0, "asymmetry": 0.16, "Vzz_axis": "at right angles to c", "isotope": "197Au", "quadrupole_coupling_size_MHz": 185, "highest_NQR_line_MHz": 92.9}}}, "ground_state": {"method": "r²SCAN", "program": "dft", "energy_above_hull_meV_per_atom": 0, "magnetic_order": "none"}, "notes_on_the_results": {"notes": ["By Löwdin's projections in the DFT code, Au's d orbitals hold 9.79 electrons, and dxy + dx²−y² − (dxz + dyz)/2 − dz² is +0.03, with z along the axis of Vzz. These counts move charge from anions to cations, so they compare only between sites with like neighbours, and to about 0.03 electron. A positive imbalance makes Vzz more positive, but uneven p orbitals, which aren't counted, often outweigh it.", "The gradient at Au is less sure than the known error says. Those of linear gold(I) were 11 to 38% too small, and those of square-planar gold(III) up to 1.9 mm/s off, most of all where the measured one is near zero.", "At Li and Cu, a coarser mesh of k-points may change the gradient by up to a quarter, or by 0.04 × 10²¹ V/m² where it is small.", "At Li the asymmetry comes out as 0.00, and 7Li's coupling and highest NQR line as 0.0065 and 0.0033 MHz. Only Vzz is given as a value, and it shows only that the gradient is near zero, since in a metal so small a one may be mostly the k-mesh's noise."]}, "run_times": {"this_property": ["r²SCAN single point with electric field gradients (4 atoms, 16,606 k-points): 53 s on 4 vCPUs (Intel Xeon).", "r²SCAN single point with electric field gradients on a coarser k-mesh as a check (4 atoms, 6,400 k-points): 39 s on 4 vCPUs (Intel Xeon).", "r²SCAN single point (4 atoms, 3,718 k-points): 25 s on 4 vCPUs (Intel Xeon).", "Together these used 7.8 vCPU-minutes."]}}